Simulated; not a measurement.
{"formula": "GeTe", "space_group": "R3m", "property": "a dopant's or impurity's charge states, levels and formation energy", "of": {"defect": "Ag on Ge's site"}, "series": ["Guests on Ge's site in GeTe (R3m)", "Ag on Ge's site in different crystals"], "results": {"r²SCAN+rVV10": {"method": {"name": "r²SCAN+rVV10 supercell at one k-point, searched from several starting structures in PBEsol, corrected for its size, and set against HSE06's band edges, with the energies of the states that are stable or nearly so from a larger supercell of 100 atoms at four k-points", "program": "VASP 6.6.1 for the supercells and the alignment of the band edges, and our DFT code for the host's permittivities, gap in HSE06 and competing phases, with our own scripts for the search, the relaxations and the size correction", "known_error": "As it's run here, against 33 measured levels of 4d and 5d metals on a site (21 in Si or Ge), this method was 0.18 eV off on average, or 14% of the gap (35% at worst), and mostly too high, where guessing mid-gap is 26% off. Any that it didn't find in the gap (5) count as at its edge. That passed our mark. For impurities of all sorts it missed our pass mark in Ge, since it lacked over a fifth of the levels and it often mistook the change from one guest to another: 29 levels were 24% of the gap off on average, and mostly too high. The tests of the method as it's run here weren't blind: the calculation, and our rules for which values count, were refined after results on those cases had been seen, though nothing was fitted to them. Formation energies were checked only for 8 interstitial 3d metals in Si, and were 0.43 eV (16%) from measured ones on average, and mostly too low.", "formation_energies": "They are VASP's, all lowered by 0.01 eV, which is our DFT code's difference from it on single points at a charge of −1, each with its own elements. That is because VASP's PAW files here are lighter."}, "values": {"host_band_gap_in_HSE06_eV": 0.72, "stable_charges": [0, -1], "transition_levels": [{"charges": "0/-1", "rests_on": "a hydrogen-like model with r²SCAN's band mass", "above_valence_band_eV": 0.0, "below_conduction_band_eV": 0.72, "kind": "shallow acceptor"}], "formation_energy_with_fermi_level_at_valence_band_top_eV": {"0": 0.13, "-1": 0.13}, "formation_energy_with_fermi_level_in_mid_gap_eV": -0.23, "growth_for_these_energies": {"favours_the_defect": "most", "chemical_potentials_from_elements_at_0_K_eV": {"Ag": -0.12, "Ge": -0.06}, "in_equilibrium_with": ["solid AgGeTe₃ (structure by analogy)", "solid Ag₈GeTe₆ (structure by analogy)"]}}, "bader_charges": {"method": "Bader's partition of r²SCAN+rVV10's density in our DFT code, on VASP's structures and spins, in units of e. They are usually much smaller than formal charges.", "by_the_cell's_charge": {"−1": {"guest": 0.19, "atom_that_it_replaces": 0.39, "nearest_neighbours": [{"element": "Te", "count": 6, "mean_charge": -0.42, "in_the_perfect_crystal": -0.39}]}}}, "second_code": {"method": "Our DFT code repeated the stable states in r²SCAN+rVV10 as single points on VASP's structures and spins, with its own PAW files and its own energies of the elements. It then searched each for a lower electronic state, with the spin free and the atoms held. The structures, the band edges, any change in a larger supercell and any hydrogen-like estimate are taken from the first calculation, so those aren't checked.", "formation_energy_from_the_elements_in_mid_gap": {"VASP_eV": -0.28, "dft_eV": -0.29, "difference_as_percent": -3.9}, "search_by_charge": {"−1": "It found no state more than 0.05 eV lower."}}}, "HSE06": {"method": {"name": "HSE06 supercell at one k-point, with the atoms relaxed from where r²SCAN+rVV10 left them after a search in PBEsol, and corrected for its size, with r²SCAN+rVV10's changes of energy in a larger supercell of 100 atoms at four k-points", "program": "Our DFT code, after the semilocal runs in VASP 6.6.1, with our own scripts for the search, the relaxations and the size correction", "known_error": "As it's run here, against 33 measured levels of 4d and 5d metals on a site (21 in Si or Ge), this method was 0.12 eV off on average, or 10% of the gap (32% at worst), and mostly too high, where guessing mid-gap is 26% off. Any that it didn't find in the gap (6) count as at its edge. That passed our mark. For impurities of all sorts it missed our pass mark in Ge, since it lacked over a fifth of the levels and it often mistook the change from one guest to another: 30 levels were 24% of the gap off on average, and mostly too high. The tests of the method as it's run here weren't blind: the calculation, and our rules for which values count, were refined after results on those cases had been seen, though nothing was fitted to them."}, "values": {"host_band_gap_eV": 0.72, "stable_charges": [0, -1], "transition_levels": [{"charges": "0/-1", "rests_on": "a hydrogen-like model with r²SCAN's band mass", "above_valence_band_eV": 0.0, "below_conduction_band_eV": 0.72, "kind": "shallow acceptor"}]}}, "DD-RSH-CAM": {"method": {"name": "DD-RSH-CAM supercell at one k-point, with the atoms relaxed from where r²SCAN+rVV10 left them after a search in PBEsol, and corrected for its size, with r²SCAN+rVV10's changes of energy in a larger supercell of 100 atoms at four k-points", "program": "Our DFT code, after the semilocal runs in VASP 6.6.1, with our own scripts for the search, the relaxations and the size correction", "known_error": "As it's run here, against 31 measured levels of 4d and 5d metals on a site (21 in Si or Ge), this method was 0.17 eV off on average, or 13% of the gap (32% at worst), and mostly too high, where guessing mid-gap is 25% off. Any that it didn't find in the gap (6) count as at its edge. That passed our mark. It gave no value for 2 more. For impurities of all sorts it missed our pass mark in Ge, since it lacked over a fifth of the levels and it often mistook the change from one guest to another: 30 levels were 23% of the gap off on average, and mostly too high. The tests of the method as it's run here weren't blind: the calculation, and our rules for which values count, were refined after results on those cases had been seen, though nothing was fitted to them."}, "values": {"host_band_gap_eV": 0.54, "stable_charges": [0, -1], "transition_levels": [{"charges": "0/-1", "rests_on": "a hydrogen-like model with r²SCAN's band mass", "above_valence_band_eV": 0.0, "below_conduction_band_eV": 0.54, "kind": "shallow acceptor"}]}}}, "formation_energy_from_the_elements_in_mid_gap": {"about": "The guest comes from its element at 0 K, and any atom that it replaces returns to its own, so no compound limits their chemical potentials. The Fermi level is in the middle of HSE06's gap, and each method has its own lowest charge there. The elements have r²SCAN's structures and magnetic orders in each method, but for weak moments and moves worth under 0.05 eV, and any change that r²SCAN found in a larger supercell is added in each. Unless it's noted otherwise, the r²SCAN and rev-vdW-DF2 values are VASP's, shifted by our DFT code's difference from it on single points in r²SCAN. The HSE06 value comes from the same code and supercells as its levels, with no dispersion forces. The rev-vdW-DF2 value comes from single points in VASP on r²SCAN's structures and spins, at each charge within 0.5 eV of the lowest in r²SCAN. HSE06's and rev-vdW-DF2's formation energies haven't been checked against measurements.", "r²SCAN+rVV10": {"program": "VASP, shifted towards our DFT code", "charge": -1, "energy_eV": -0.29}, "HSE06": {"program": "our DFT code", "charge": -1, "energy_eV": -0.41, "by_charge_with_fermi_level_at_valence_band_top_eV": {"−1": -0.05}}, "rev-vdW-DF2": {"program": "VASP, shifted towards our DFT code", "charge": -1, "energy_eV": 0.02}, "agreement": {"on_the_sign": "too near zero to tell", "spread_eV": 0.43, "spread_as_percent_of_the_mean_size": 179}}, "explaining_quantities": {"about": "These are for the first supercell, and the charges that came out stable, except those whose energy is only an estimate. Each functional relaxes from the last one's structure, and stops once it's predicted to gain under 8 meV more (16 in r²SCAN, after its first step), so distances may be a few hundredths of an Å off its own minimum, or still the last one's. One k-point can split bonds that should be equal, by as much as 6% for a soft centre in a narrow gap, and so a splitting of that size doesn't show a real distortion. A guest's move off its site may be false too. Orbitals are Kohn–Sham ones at the supercell's one k-point, which misses the band edges, and count from that functional's own valence-band top with no correction for the cell's charge, so they aren't transition levels. The nearest atoms needn't all be bonded.", "host_band_edges_on_r²SCAN+rVV10's_structure_with_the_mean_potentials_aligned": {"r²SCAN+rVV10": {"valence_band_top_eV": 0.0, "conduction_band_bottom_eV": 0.52}, "HSE06": {"valence_band_top_eV": -0.11, "conduction_band_bottom_eV": 0.61}}, "host_static_permittivity_in_r²SCAN_principal_values": [39.2, 105.8, 105.8], "r²SCAN+rVV10": {"moments_and_shares": "within VASP's atomic spheres", "nearest_atoms_of_the_replaced_atom_Å": {"Te": [2.8, 2.86, 2.86, 3.17, 3.18, 3.23]}, "by_charge": {"-1": {"nearest_atoms_Å": {"Te": [2.85, 2.87, 2.89, 3.18, 3.22, 3.23]}, "guest_off_its_site_Å": 0.09, "largest_move_of_a_host_atom_Å": 0.08, "the_cell's_moment_μB": 0, "highest_filled_orbital": {"eV": -0.33, "percent_on_the_guest": 4}, "lowest_empty_orbital": {"eV": 0.83, "percent_on_the_guest": 7}}}}, "HSE06": {"moments_and_shares": "Hirshfeld's and Voronoi's, in our DFT code", "nearest_atoms_of_the_replaced_atom_Å": {"Te": [2.8, 2.86, 2.86, 3.18, 3.18, 3.23]}, "by_charge": {"-1": {"nearest_atoms_Å": {"Te": [2.86, 2.88, 2.89, 3.19, 3.25, 3.26]}, "guest_off_its_site_Å": 0.1, "largest_move_of_a_host_atom_Å": 0.1, "the_cell's_moment_μB": 0, "highest_filled_orbital": {"eV": -0.41, "percent_on_the_guest": 2}, "lowest_empty_orbital": {"eV": 1.11, "percent_on_the_guest": 5}}}}, "DD-RSH-CAM": {"moments_and_shares": "Hirshfeld's and Voronoi's, in our DFT code", "nearest_atoms_of_the_replaced_atom_Å": {"Te": [2.81, 2.87, 2.87, 3.17, 3.17, 3.22]}, "by_charge": {"-1": {"nearest_atoms_Å": {"Te": [2.88, 2.9, 2.91, 3.17, 3.23, 3.24]}, "guest_off_its_site_Å": 0.08, "largest_move_of_a_host_atom_Å": 0.1, "the_cell's_moment_μB": 0, "highest_filled_orbital": {"eV": -0.39, "percent_on_the_guest": 2}, "lowest_empty_orbital": {"eV": 0.89, "percent_on_the_guest": 6}}}}}, "structure": {"host": {"relaxed_in": "r²SCAN+rVV10", "relaxed_by": "our DFT code", "cell": {"a": 4.171, "c": 10.808}, "sites": [["Ge", "3a", 0, 0, 0], ["Te", "3a", 0, 0, 0.4678]], "starting_structure": "a calculated one from the Materials Project"}, "defect_in_r²SCAN+rVV10": {"supercell_vectors_Å": [[0.0, 0.0, -10.808], [10.428, 6.021, -3.603], [0.0, -12.042, -3.603]], "the_16_nearest_atoms_from_the_guest_by_charge_Å": {"-1": [["Te", -2.13, -1.24, 1.44], ["Te", 0.02, 2.47, 1.47], ["Te", 2.16, -1.24, 1.46], ["Te", 2.03, 1.16, -2.15], ["Te", -2.07, 1.19, -2.16], ["Te", 0.01, -2.4, -2.17], ["Ge", 2.03, 3.61, -0.04], ["Ge", 4.15, -0.07, -0.04], ["Ge", -2.1, 3.58, -0.03], ["Ge", 2.07, -3.62, -0.04], ["Ge", 2.05, 1.17, 3.51], ["Ge", -4.24, -0.07, -0.02], ["Ge", -2.14, 1.14, 3.48], ["Ge", -2.16, -3.65, -0.03], ["Ge", -0.07, -2.44, 3.48], ["Ge", -0.04, 2.37, -3.7]]}}}, "notes": {"on all the methods": ["Charges from +1 to −3 were calculated, in a supercell of 50 atoms whose images lie 10.8 Å apart. There, at one mean-value k-point, away from Γ, VASP relaxed 30 defect structures with PBEsol, and then, with r²SCAN+rVV10, the best at each charge that the defect held. A relaxation stops, often at its first step in the second functional, once it is predicted to gain under 4 meV more in the first or 8 meV in the second (16 after its first step), and that gain is counted. One that runs out of steps may have up to 50 meV left. The size correction (after Kumagai and Oba) uses a static permittivity of 39 to 106 by axis. Of the structures in PBEsol, 4 began from random distortions, at a charge of −1. Where PBEsol left other forms near the best there, the lowest few were relaxed in r²SCAN+rVV10 too. That stage found no clearly lower state that is counted.", "Only the nearest neighbours are listed, so longer bonds may be left out.", "Every value leaves out spin–orbit coupling, which in r²SCAN+rVV10 narrows the host's gap by 0.10 eV (20%).", "The host was relaxed with its symmetry kept. On a coarser k-mesh that both codes took, VASP's gap with the supercell's PAW files differs from our DFT code's in HSE06 by −0.020 eV (−2.7%), and in DD-RSH-CAM by +0.030 eV (+5.5%).", "DD-RSH-CAM's share of exact exchange comes from the electronic permittivity in r²SCAN, and wasn't made self-consistent. Fitted to the screening in the random-phase approximation on r²SCAN's bands, its inverse range is 1.21 Å⁻¹.", "The search can still miss a lower structure. In 91 settled defects of a random sample, twelve further random starting structures at each charge that they held lowered the least energy at some Fermi level by over 0.1 eV in 11, in r²SCAN's first supercell. The median of those falls was 0.4 eV (17% of the gap), and the largest 1.9 eV. Counting unstable charges too, 27 of 424 states fell by over 0.1 eV. This record's values include no such further random structures.", "To scale any error here, 0.1 eV is 14% of this crystal's gap in HSE06. The tests and other runs of ours that the methods' notes cite mostly used earlier builds of the programs."], "on r²SCAN+rVV10": ["Aligned by the mean electrostatic potential, HSE06's valence-band top lies 0.11 eV below r²SCAN+rVV10's, and its conduction-band bottom 0.09 eV above r²SCAN+rVV10's, whose gap is 0.52 eV with the supercell's settings. Unless it is said below, a deep level stays put while those edges move, so its depth changes by that edge's shift.", "With r²SCAN+rVV10, VASP also relaxed the states that are stable or nearly so in a larger supercell, of 100 atoms whose images lie 14.0 Å apart, and corrected them likewise. That changed their energies by −0.03 eV at −1. In that cell they and the perfect crystal were last relaxed with four k-points in place of one, which by itself changed their energies by up to 0.02 eV. One k-point had distorted the perfect crystal there, by 0.06 Å (root mean square), which the four undid. The first supercell keeps such a distortion, of 0.04 Å in r²SCAN+rVV10, so its structures are less sure. The results include those changes, while the structures are the first cell's. Any other charge takes the change of the nearest one that was repeated. Counting from the valence-band top, the first cell alone gave (0/−1) shallow, under 0.01 eV from the valence-band top by a hydrogen-like model.", "The level (0/−1) is shallow: no deeper state of its hole was found by a search that began in PBEsol, and a hydrogen-like model with a calculated band mass of 0.18 free-electron masses binds it by under 0.01 eV.", "At a charge of −1, it has 6 Te at 2.85 to 3.23 Å, where Ge had 6 Te at 2.81 to 3.23 Å.", "Where Ag has a partly filled d or f shell, its levels are less sure, since r²SCAN misplaces such a shell.", "With the Fermi level less than 0.59 eV below the conduction-band bottom its energy is below zero, so it would form until it had pushed the Fermi level back.", "At a charge of −3, where it isn't stable, the last carriers may be the band's own, which only so small a cell holds near the defect.", "The chemical potentials rest on energies at 0 K in r²SCAN+rVV10, by our DFT code, of the elements, the host and any competing phases, each relaxed within its symmetry and searched for lower magnetic states in small cells. Those phases were picked from lists of known and predicted crystals by earlier calculations and learned potentials' estimates, so one may have been missed. Unmeasured cells that seem to be only the host with a little of the guest weren't counted.", "The potentials depend on a compound of which our lists have no measured structure. If it isn't really so stable, the defect would usually cost less."], "on HSE06": ["Our DFT code then relaxed the perfect cell and three of the defect's structures in HSE06, on the same lattice but without dispersion forces. The perfect cell's atoms moved by up to 0.01 Å, which gained 0.01 eV, and the defect's structures were given the same moves beforehand. The valence-band top and the gap of 0.72 eV are HSE06's by our DFT code for the crystal's own cell, whose atoms were relaxed likewise, but on a k-mesh and with its symmetry kept. That hardly changed the gap.", "At each structure's end our DFT code searched for a lower electronic state, with the net spin free. The atoms were held in that search, so it can miss a state that is lower only once they have moved. For the states that count it found none more than 0.03 eV lower.", "With r²SCAN+rVV10, VASP also relaxed the states that are stable or nearly so in a larger supercell, of 100 atoms whose images lie 14.0 Å apart, and corrected them likewise. That changed their energies by −0.03 eV at −1. In that cell they and the perfect crystal were last relaxed with four k-points in place of one, which by itself changed their energies by up to 0.02 eV. One k-point had distorted the perfect crystal there, by 0.06 Å (root mean square), which the four undid. The first supercell keeps such a distortion, of 0.04 Å in r²SCAN+rVV10, so its structures are less sure. HSE06 wasn't run in that cell, and its energies at those charges are given the same changes. Any other charge takes the change of the nearest one that was repeated.", "As the Fermi level rises through the gap, the defect's charge goes from 0 to −1. (0/−1) is shallow: no deeper state of its hole was found, and a hydrogen-like model with a calculated band mass of 0.18 free-electron masses binds it by under 0.01 eV. No positive state was found to be stable in the gap.", "Counting from the valence-band top, the study from r²SCAN+rVV10's energies, in the same gap, has (0/−1) shallow, under 0.01 eV from the valence-band top by a hydrogen-like model.", "At a charge of −1, it has 6 Te at 2.86 to 3.26 Å, where Ge had 6 Te at 2.81 to 3.24 Å.", "In HSE06 some of the charge is in a band at a charge of 0 and −3, so those are left out.", "The defect's own relaxation in HSE06 gained 0.01 eV at −1.", "Where Ag has a partly filled d or f shell, its levels are less sure, since its starting structures and spins come from semilocal functionals, and a hybrid too can misplace such a shell.", "These further numbers aren't settled. A state at a charge of 0 isn't counted, since some of the charge is in a band. If it is counted, then by HSE06's own states, at 0, −1 and −3, (0/−1) lies 0.28 eV inside the valence band. The energy of so spread a hole depends on the cell. At its one k-point, the perfect crystal's highest filled level lies 0.47 eV below the valence-band top, and the hole gains up to 0.10 eV by exchange with itself.", "A shallow level's depth isn't the hybrid's own, since the model takes the mass and permittivity that the study in r²SCAN used."], "on DD-RSH-CAM": ["Our DFT code then relaxed the perfect cell and three of the defect's structures in DD-RSH-CAM, on the same lattice but without dispersion forces. The perfect cell's atoms moved by up to 0.01 Å, which gained 0.01 eV, and the defect's structures were given the same moves beforehand. The valence-band top and the gap of 0.54 eV are DD-RSH-CAM's by our DFT code for the crystal's own cell, whose atoms were relaxed likewise, but on a k-mesh and with its symmetry kept. That narrowed the gap by 0.01 eV. DD-RSH-CAM's share of exact exchange falls from 100% at short range to 3% at long range, which is the inverse of the crystal's electronic permittivity, and is half way between at 0.4 Å.", "At each structure's end our DFT code searched for a lower electronic state, with the net spin free. The atoms were held in that search, so it can miss a state that is lower only once they have moved. For the states that count it found none more than 0.03 eV lower.", "With r²SCAN+rVV10, VASP also relaxed the states that are stable or nearly so in a larger supercell, of 100 atoms whose images lie 14.0 Å apart, and corrected them likewise. That changed their energies by −0.03 eV at −1. In that cell they and the perfect crystal were last relaxed with four k-points in place of one, which by itself changed their energies by up to 0.02 eV. One k-point had distorted the perfect crystal there, by 0.06 Å (root mean square), which the four undid. The first supercell keeps such a distortion, of 0.04 Å in r²SCAN+rVV10, so its structures are less sure. DD-RSH-CAM wasn't run in that cell, and its energies at those charges are given the same changes. Any other charge takes the change of the nearest one that was repeated.", "As the Fermi level rises through the gap, the defect's charge goes from 0 to −1. (0/−1) is shallow: no deeper state of its hole was found, and a hydrogen-like model with a calculated band mass of 0.18 free-electron masses binds it by under 0.01 eV. No positive state was found to be stable in the gap.", "Counting from the valence-band top, the study from r²SCAN+rVV10's energies, in HSE06's gap of 0.7 eV, has (0/−1) shallow, under 0.01 eV from the valence-band top by a hydrogen-like model.", "At a charge of −1, it has 6 Te at 2.88 to 3.24 Å, where Ge had 6 Te at 2.82 to 3.22 Å.", "In DD-RSH-CAM some of the charge is in a band at a charge of 0, so that state is left out.", "The defect's own relaxation in DD-RSH-CAM gained 0.01 eV at −1 and 0.01 eV at −3.", "Where Ag has a partly filled d or f shell, its levels are less sure, since its starting structures and spins come from semilocal functionals, and a hybrid too can misplace such a shell.", "These further numbers aren't settled. A state at a charge of 0 isn't counted, since some of the charge is in a band. If it is counted, then by DD-RSH-CAM's own states, at 0, −1 and −3, (0/−1) lies 0.30 eV inside the valence band. The energy of so spread a hole depends on the cell. At its one k-point, the perfect crystal's highest filled level lies 0.46 eV below the valence-band top, and the hole gains up to 0.05 eV by exchange with itself.", "A shallow level's depth isn't the hybrid's own, since the model takes the mass and permittivity that the study in r²SCAN used."]}, "run_times": ["HSE06 single point, with a search for lower states, in our DFT code (50 atoms): 11 s on one H200.", "HSE06 relaxation, with a search for lower states, in our DFT code, 4 runs (50 atoms): 14 to 27 s each on one H200.", "HSE06 band edges of the host in our DFT code, 2 runs (2 atoms): 5 to 11 s each on 16 vCPUs (AMD EPYC, Intel Xeon).", "HSE06 relaxation of the host's own cell in our DFT code (2 atoms): 12 s on 8 vCPUs (AMD EPYC).", "DD-RSH-CAM single point, with a search for lower states, in our DFT code (50 atoms): 24 s on one H200.", "DD-RSH-CAM relaxation, with a search for lower states, in our DFT code, 4 runs (50 atoms): 16 to 32 s each on one H200.", "DD-RSH-CAM band edges of the host in our DFT code, 2 runs (2 atoms): 7 to 8 s each on 16 vCPUs (AMD EPYC).", "DD-RSH-CAM relaxation of the host's own cell in our DFT code (2 atoms): 9 s on 8 vCPUs (AMD EPYC).", "HSE06 single point of a reference in our DFT code, 2 runs (1 to 2 atoms): 9 to 20 s each on 8 vCPUs (AMD EPYC).", "r²SCAN+rVV10 single point, with a search for lower states, in our DFT code, 2 runs (50 atoms): 39 to 160 s each on 8 vCPUs (AMD EPYC, Intel Xeon).", "r²SCAN+rVV10 single point of a reference in our DFT code, 2 runs (1 to 2 atoms): 3 to 4 s each on 8 vCPUs (AMD EPYC)."]}